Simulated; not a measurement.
{"formula": "K2Na2Eu4Nb2O13", "space_group": "C2/c", "property": "Mössbauer parameters", "of": {"nucleus": "151Eu"}, "method": {"name": "r²SCAN", "program": "dft", "known_error": "In our tests its isomer shifts missed 26 measured ones by 1.3 mm/s on average, of a range of 14."}, "notes": ["The parameters are for atoms at rest. Velocities are for the γ ray of 21.54 keV. The coupling is eQVzz, for the ground level's tabulated quadrupole moment Q of +903 mb (Stone, IAEA, INDC(NDS)-0833, 2021). A site's number counts its element's sites in the structure's order.", "The isomer shift is against EuF₃, from the density at the nucleus by a straight line that is fitted to the measured shifts of 26 sites. It spreads the shifts of Eu(II) about half as widely again as they are measured. For Eu(III) it has held only in oxides and a fluoride. Beside Cl and Br, r²SCAN left that ion partly divalent, and its shift 4 mm/s too low. We haven't compared this nucleus's calculated couplings with measured ones.", "Spin–orbit coupling is left out, which can move the gradients at and beside Eu. In our tests it moved some heavy elements' by next to nothing, and Bi's in Bi₂Se₃ by over half.", "The gradients are those of the magnetic state, whose order, uneven filling of the orbitals or slight distortion can give a site a gradient or an asymmetry that the structure's symmetry forbids.", "The line was fitted to shifts from −13.6 to +0.8 mm/s, so one outside that range may be further off.", "The remaining notes are on the crystal's structure and ground state.", "r²SCAN puts Eu's filled 4f levels too high, which narrows the gap of a compound of divalent Eu or closes it, and its volume can be 5% too small. It also binds trivalent Eu too weakly, by about 0.6 eV for each Eu atom beyond its usual error, in our test against measurement.", "Beside the open 4f shell of trivalent Ce, Eu or Yb, the gap in r²SCAN usually opens at the 4f levels, and was 4 to 8 times too narrow in our tests on five oxides.", "r²SCAN can choose the wrong magnetic order, or give one to a crystal that really has none."], "caution": "The crystal's structure or ground state is in some doubt; see the notes after the results.", "values": {"sites": {"Eu1": {"isomer_shift_mm_per_s": 1.0, "quadrupole_coupling_mm_per_s": null}, "Eu2": {"isomer_shift_mm_per_s": 1.1, "quadrupole_coupling_mm_per_s": null}}, "mean_isomer_shift_mm_per_s": 1.0}, "structure": {"cell": {"a": 24.123, "b": 5.656, "c": 11.198, "beta": 116.62}, "sites": [["K", "8f", 0.2495, 0.0493, 0.1334], ["Na", "8f", 0.1584, 0.4648, 0.5234], ["Eu", "8f", 0.0627, 0.0414, 0.9486], ["Eu", "8f", 0.0627, 0.4663, 0.6744], ["Nb", "8f", 0.1513, 0.0318, 0.2824], ["O", "4e", 0, 0.7418, 0.25], ["O", "8f", 0.001, 0.2509, 0.4786], ["O", "8f", 0.1021, 0.23, 0.342], ["O", "8f", 0.1308, 0.1915, 0.6377], ["O", "8f", 0.1319, 0.2737, 0.1415], ["O", "8f", 0.1339, 0.2276, 0.8756], ["O", "8f", 0.2358, 0.0593, 0.3765]], "relaxed_in": "r²SCAN", "starting_structure": "a measured one from the Crystallography Open Database"}, "ground_state": {"method": "r²SCAN", "program": "dft", "energy_above_hull_meV_per_atom": 0, "magnetic_order": "ferromagnetic", "kind_of_order_is_decided_in_this_method": false}, "notes_on_the_results": {"notes": ["At Eu1 the calculation gives a quadrupole coupling eQVzz of +12.10 mm/s, from Vzz = +9.62 towards a neighbouring O and η = 0.52, with Vzz in 10²¹ V/m².", "At Eu2 the calculation gives a quadrupole coupling eQVzz of +10.40 mm/s, from Vzz = +8.27 at 65° to its shortest bond (to O) and η = 0.89, with Vzz in 10²¹ V/m².", "No quadrupole coupling is given as a value, since the f shell isn't half full, and this calculation can't be relied on for which of its orbitals are filled.", "No hyperfine field is given, since in our tests at Eu and Gd its contact part was 3 to 8 times the whole measured field.", "The remaining notes are on the crystal's structure and ground state.", "Its Eu has a moment of about 6 μB, which marks it as trivalent, or nearly so. The real trivalent ion has no moment in its ground state, since its orbital moment, which is left out here, cancels its spin. r²SCAN also puts its one empty majority-spin 4f level at or just above the Fermi level, which closes any real gap or makes it far too narrow.", "The magnetic order is undecided, since the lowest states are too close to rank with confidence."]}, "run_times": {"this_property": ["r²SCAN single point with electric field gradients (46 atoms, 64 k-points, spin-polarised): 3.5 min on 16 vCPUs (AMD EPYC)."]}}